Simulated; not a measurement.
{"formula": "TaW7", "space_group": "Im-3m", "property": "thermal expansion", "method": {"name": "the quasi-harmonic approximation to first order (Grüneisen's relation), by finite displacements in r²SCAN", "program": "The DFT code for the forces and stresses, with our own scripts for the phonons and their sums", "known_error": "In our test of r²SCAN on 24 metals, mostly elements, the mean coefficient near 300 K was typically 10% from the measured one, and nine in ten were within 27%."}, "notes": ["The phonons are frozen waves at one special wavevector, in a supercell of 16 atoms, with the crystal pulled and pushed by up to 0.8%.", "The modes and the stiffness are kept as at 0 K, so above 300 K a real crystal's coefficient usually rises further than these do.", "The full quasi-harmonic approximation, which lets the crystal soften as it swells and here, as a simplification, takes each frequency as a straight line in the strain, is no surer than the first order.", "In our test, a finer set of wavevectors typically moved the Grüneisen parameter of a group of modes by under 0.1, but by up to 0.4, and its mean frequency by up to 6%.", "The listed modes are at the volume of 0 K, and their Grüneisen parameters are for pressure from all sides. A single mode's is less sure than a group's, above all at a low frequency.", "Left out are defects, melting and other changes of phase, and any anharmonicity beyond the modes' shift with strain.", "A mean coefficient is over the directions, and at one temperature unless a range is named. The bulk moduli are Reuss's bound. Those at 0 and 300 K are the static lattice's at those temperatures' volumes, so they have only the softening that comes from swelling. The modes are grouped by frequency, and their Grüneisen parameters are weighted by heat capacity. Those, the thermal pressures and any compliances are at the volume of 0 K with zero-point motion, and the mean coefficient is the thermal pressure over three times the modulus there.", "The values leave out spin–orbit coupling."], "values": {"mean_linear_expansion_at_300_K_1e-6_per_K": 4.4, "mean_linear_expansion_by_temperature_1e-6_per_K": {"100 K": 2.9, "200 K": 4.1, "300 K": 4.4, "400 K": 4.5, "500 K": 4.5, "700 K": 4.5, "1000 K": 4.5, "1300 K": 4.5}, "mean_linear_expansion_from_300_to_1000_K_1e-6_per_K": 4.5, "fully_quasi_harmonic_expansion_at_300_K_1e-6_per_K": 4.5, "mean_gruneisen_parameter_at_300_K": 1.63, "mean_frequency_by_third_of_the_modes_cm-1": {"lowest": 126, "middle": 164, "highest": 199}, "gruneisen_parameter_by_third_of_the_modes": {"lowest": 1.3, "middle": 1.8, "highest": 1.9}, "part_of_mean_expansion_by_third_of_the_modes_1e-6_per_K": {"lowest": 1.2, "middle": 1.6, "highest": 1.6}, "thermal_pressure_at_300_K_MPa_per_K": 4.0, "zero_point_swelling_percent_of_volume": 0.17, "volume_at_300_K_Å3_per_atom": 16.16, "density_at_300_K_g_per_cm3": 18.85, "static_bulk_modulus_GPa": 306, "bulk_modulus_at_0_K_GPa": 304, "bulk_modulus_at_300_K_GPa": 302, "heat_capacity_at_constant_pressure_at_300_K_J_per_K_mol_atoms": 24.1, "specific_heat_at_300_K_J_per_g_K": 0.131, "electrons_part_of_heat_capacity_J_per_K_mol_atoms": 0.2, "calculated_wavevectors": [{"at": "N", "modes_as_cm-1_and_gruneisen_parameter": [[97, 1.6], [98, 1.6], [103, 1.0], [104, 1.0], [150, 1.2], [150, 1.4], [151, 1.6], [152, 1.4], [154, 2.2], [161, 1.8], [162, 1.7], [163, 1.8], [165, 1.7], [166, 1.6], [167, 1.8], [170, 1.59], [188, 1.35], [189, 1.29], [194, 2.16], [196, 2.1], [196, 2.2], [202, 2.22], [206, 1.95], [218, 1.87]]}]}, "structure": {"cell": {"a": 6.361}, "sites": [["Ta", "2a", 0, 0, 0], ["W", "6b", 0, 0.5, 0.5], ["W", "8c", 0.25, 0.25, 0.25]], "relaxed_in": "r²SCAN", "starting_structure": "an ordered model of a disordered alloy, made by putting other elements into a structure from the Materials Project or the Crystallography Open Database and relaxing it with the learned potential PET-OMat"}, "ground_state": {"method": "r²SCAN", "program": "dft", "energy_above_hull_meV_per_atom": 2, "magnetic_order": "none"}, "notes_on_the_results": {"notes": ["The wavevectors were chosen by the learned potentials PET-OMAD and PET-MAD, which give 5.1 and 5.8 × 10⁻⁶/K for the mean coefficient, on structures that the potentials relaxed and DFT didn't. In our tests such a set typically missed a denser one's mean coefficient by 1%, and one time in ten by 4%.", "No mode at these wavevectors has a negative Grüneisen parameter.", "In DFT the crystal has no imaginary mode at the wavevectors that were calculated for these numbers, near the volume that zero-point motion gives it. The electrons are smeared by 0.25 eV, which can hide an instability that comes from states near the Fermi level. The crystal is stable throughout the zone in the learned potentials PET-OMAD, PET-MAD and PET-OMat, on structures that the potentials relaxed and DFT didn't.", "A separate calculation of its harmonic spectrum, by frozen waves, found no imaginary mode at its own wavevectors."]}, "run_times": {"this_property": ["The learned potential PET-OMAD, relaxation, and quasi-harmonic phonons in supercells (8-atom unit cell): 76 s on 4 vCPUs (AMD EPYC).", "The learned potential PET-MAD, relaxation, and quasi-harmonic phonons in supercells (8-atom unit cell): 1.8 min on 4 vCPUs (AMD EPYC).", "The learned potential PET-OMat, relaxation, and quasi-harmonic phonons in supercells (8-atom unit cell): 75 s on 4 vCPUs (AMD EPYC).", "r²SCAN single point, 6 runs (8 atoms, 9×9×9 k-mesh): 9 to 14 s each on 4 vCPUs (AMD EPYC), summing to 67 s.", "r²SCAN single point, 8 runs (16 atoms, 108 k-points): 19 to 32 s each on 16 vCPUs, summing to 3.0 min.", "Together these used 69 vCPU-minutes."]}}